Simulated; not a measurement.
{"formula": "C12H16F6N2O4V2", "space_group": "P-1", "property": "electric field gradients and quadrupole couplings", "method": {"name": "r²SCAN+rVV10", "program": "dft", "known_error": "In our tests on 74 crystals, none a known magnet or with a U, 83 quadrupole couplings lay typically 10% from the measured ones, but small ones can be far off, and in four salts with nearly degenerate d orbitals Fe's Mössbauer splittings were mostly 1.6 to 3 times too large."}, "notes": ["The gradients are for atoms at rest. Vzz is the tensor's principal value of largest size. A coupling is the size of eQVzz/h, for the isotope's tabulated quadrupole moment Q (Stone, IAEA, INDC(NDS)-0833, 2021). A site's number counts its element's sites in the structure's order.", "The gradients are those of the magnetic state, whose order, uneven filling of the orbitals or slight distortion can give a site a gradient or an asymmetry that the structure's symmetry forbids. Where it makes a site's atoms differ, the largest is given. An NQR line leaves out the hyperfine field of that order, which would split it.", "Our tests had no ²H, and no ¹⁴N in a molecule. Where water or a CH₃, NH₃ or NH₄ group turns, a measured coupling is an average, and can be far smaller.", "The remaining notes are on the crystal's structure and ground state.", "Without a U, the gap in r²SCAN+rVV10 of a compound with moments on an open d shell can be several times too narrow.", "r²SCAN+rVV10 can choose the wrong magnetic order, or give one to a crystal that really has none."], "caution": "Some of these results are doubtful; see the notes after them.", "structure": {"cell": {"a": 3.851, "b": 10.266, "c": 11, "alpha": 63.05, "beta": 82.94, "gamma": 87.03}, "sites": [["N", "2i", 0.1423, 0.2559, 0.0795], ["H", "2i", 0.082, 0.4257, 0.133], ["H", "2i", 0.0728, 0.3906, 0.4686], ["H", "2i", 0.1989, 0.0814, 0.0338], ["H", "2i", 0.1747, 0.0828, 0.7523], ["H", "2i", 0.3089, 0.3213, -0.0077], ["H", "2i", 0.307, 0.7192, 0.6541], ["H", "2i", 0.4691, 0.3908, 0.4753], ["H", "2i", 0.4637, 0.8821, 0.4518], ["V", "2i", 0.3303, 0.6598, 0.2502], ["C", "2i", 0.0092, 0.3138, 0.1631], ["C", "2i", 0.0773, 0.1176, 0.107], ["C", "2i", 0.1269, 0.971, 0.7742], ["C", "2i", 0.1961, 0.7698, 0.7173], ["C", "2i", 0.2623, 0.9167, 0.6819], ["C", "2i", 0.4593, 0.0147, 0.5538], ["O", "2i", 0.2935, 0.4271, 0.4098], ["O", "2i", 0.3482, 0.8264, 0.1363], ["F", "2i", 0.175, 0.3769, 0.723], ["F", "2i", 0.2613, 0.6944, 0.4117], ["F", "2i", 0.409, 0.5737, 0.127]], "relaxed_in": "r²SCAN+rVV10", "starting_structure": "a measured one from the Crystallography Open Database"}, "values": {"sites": {"N": {"Vzz_1e21_V_per_m2": 2.05, "asymmetry": 0.39, "isotope": "14N", "quadrupole_coupling_size_MHz": 1.02, "highest_NQR_line_MHz": 0.862}, "H1": {"Vzz_1e21_V_per_m2": 2.62, "asymmetry": 0.09, "isotope": "2H", "quadrupole_coupling_size_MHz": 0.181, "highest_NQR_line_MHz": 0.14}, "H2": {"Vzz_1e21_V_per_m2": 3.45, "asymmetry": 0.12, "isotope": "2H", "quadrupole_coupling_size_MHz": 0.238, "highest_NQR_line_MHz": 0.186}, "H3": {"Vzz_1e21_V_per_m2": 2.74, "asymmetry": 0.06, "isotope": "2H", "quadrupole_coupling_size_MHz": 0.19, "highest_NQR_line_MHz": 0.145}, "H4": {"Vzz_1e21_V_per_m2": 2.83, "asymmetry": 0.07, "isotope": "2H", "quadrupole_coupling_size_MHz": 0.196, "highest_NQR_line_MHz": 0.15}, "H5": {"Vzz_1e21_V_per_m2": 2.24, "asymmetry": 0.18, "isotope": "2H", "quadrupole_coupling_size_MHz": 0.155, "highest_NQR_line_MHz": 0.123}, "H6": {"Vzz_1e21_V_per_m2": 2.82, "asymmetry": 0.08, "isotope": "2H", "quadrupole_coupling_size_MHz": 0.195, "highest_NQR_line_MHz": 0.15}, "H7": {"Vzz_1e21_V_per_m2": 3.3, "asymmetry": 0.12, "isotope": "2H", "quadrupole_coupling_size_MHz": 0.228, "highest_NQR_line_MHz": 0.178}, "H8": {"Vzz_1e21_V_per_m2": 2.69, "asymmetry": 0.08, "isotope": "2H", "quadrupole_coupling_size_MHz": 0.186, "highest_NQR_line_MHz": 0.143}, "V": {"Vzz_1e21_V_per_m2": -3.14, "asymmetry": 0.19, "Vzz_axis": "at 86° to its shortest bond (to O)", "isotope": "51V", "quadrupole_coupling_size_MHz": 3.95, "highest_NQR_line_MHz": 0.843}, "C1": {"Vzz_1e21_V_per_m2": -3.68, "asymmetry": 0.78}, "C2": {"Vzz_1e21_V_per_m2": -3.74, "asymmetry": 0.84}, "C3": {"Vzz_1e21_V_per_m2": 3.1, "asymmetry": 0.17}, "C4": {"Vzz_1e21_V_per_m2": 3.02, "asymmetry": 0.22}, "C5": {"Vzz_1e21_V_per_m2": 3.91, "asymmetry": 0.15}, "C6": {"Vzz_1e21_V_per_m2": 3.25, "asymmetry": 0.44}, "O1": {"Vzz_1e21_V_per_m2": -12.9, "asymmetry": 0.73, "isotope": "17O", "quadrupole_coupling_size_MHz": 7.98, "highest_NQR_line_MHz": 2.21}, "O2": {"Vzz_1e21_V_per_m2": -3.29, "asymmetry": 0.58, "isotope": "17O", "quadrupole_coupling_size_MHz": 2.03, "highest_NQR_line_MHz": 0.577}, "F1": {"Vzz_1e21_V_per_m2": 11.4, "asymmetry": 0.23}, "F2": {"Vzz_1e21_V_per_m2": 6.53, "asymmetry": 0.13}, "F3": {"Vzz_1e21_V_per_m2": 6.78, "asymmetry": 0.57}}}, "ground_state": {"method": "r²SCAN+rVV10", "program": "dft", "energy_above_hull_meV_per_atom": 151, "magnetic_order": "antiferromagnetic"}, "notes_on_the_results": {"notes": ["By Löwdin's projections, V's d orbitals hold 3.18 electrons, and dxy + dx²−y² − (dxz + dyz)/2 − dz² is −0.16, with z along the axis of Vzz. These counts move charge from anions to cations, so they compare only between sites with like neighbours, and to about 0.03 electron. A positive imbalance makes Vzz more positive, but uneven p orbitals, which aren't counted, often outweigh it.", "Where the asymmetry is near 1, Vzz's sign and axis say little."]}, "run_times": {"this_property": ["r²SCAN+rVV10 single point with electric field gradients (84 atoms, 60 k-points, spin-polarised): 1.9 min on 16 vCPUs (AMD EPYC).", "r²SCAN+rVV10 single point (84 atoms, 60 k-points, spin-polarised): 2.0 min on 16 vCPUs (AMD EPYC).", "Together these used 63 vCPU-minutes."]}}